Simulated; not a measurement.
{"pair": "Lu–Pt", "atomic_numbers": [71, 78], "series": ["Short-range repulsion between Lu and another atom", "Short-range repulsion between Pt and another atom"], "about": "The energy of two neutral atoms as they're pushed together, over that of the separate atoms in the same method. It sets how an ion scatters and slows in plasma etching, sputtering and implantation. Each value is that of the lowest electronic state found with the nuclei at rest. A real collision can be too fast to stay in that state, and can eject electrons, and in a solid the neighbours change the last few eV.", "method": "All-electron calculations in PySCF, spin-unrestricted, with scalar relativity (spin-free X2C), Gaussian nuclei, density fitting and no spin–orbit coupling. The basis is Dyall's uncontracted all-electron triple-zeta one, to which we added even-tempered diffuse functions, and d and f functions in its gaps. It has no counterpoise correction. Of the functionals, r²SCAN is the main one, and only ωB97M-V has a term for dispersion.", "search": "At each distance r²SCAN searched the spins and the numbers of filled σ, π, δ and φ orbitals, in the like double-zeta basis, with real orbitals and the symmetry C2v. It moved one electron at a time, tried the neighbouring distances' configurations and orbitals, and tried opposite spins on the two atoms. The other methods ranked up to twelve of its configurations within 2 eV of its lowest, in that basis. Its own lowest few and each of theirs were then run in the triple-zeta basis, where each method gives its lowest. They all start from r²SCAN's orbitals, so they can miss a state that it puts higher or lacks, as where Hartree–Fock would part the two spins further, or slide into another of the same symmetry. No solution's stability was tested, so one may be a saddle point, and too high. For each free atom, up to eight within 2 eV were run in every method. A d-block atom was also run from every high-spin filling of its s and d orbitals, and of their hybrids. Under about 100 eV, Hartree–Fock then made a like search of its own for the pair, and gives the lower of its two results. MP2 and CCSD(T) weren't run on that search's states.", "correlated_methods": "CCSD(T) is unrestricted MP2 in the triple-zeta basis, plus the difference between CCSD(T) and MP2 in the double-zeta one, without its highest empty orbitals. For the pair it's the lowest over the configurations that are lowest in r²SCAN, ωB97M-V or MP2. A run with an amplitude over 0.6 has broken down, and isn't counted, for the pair or for an atom. CCSD(T) also needs the same Hartree–Fock determinant in both bases. So under 100 eV it isn't given where a jump in the difference between their MP2 correlation energies suggests otherwise, as at about 0.2% of points. MP2 and CCSD(T) correlate the outer 33 of the 149 electrons, and are given only at distances where a gap still lies between those and the rest. In MP2 tests of four heavy pairs that freeze shallow shells, that raised the repulsion by up to 4% at 20 to 110 eV, and by up to 16% at a few eV.", "formulas": "ZBL, Kr–C and Molière aren't calculations of this pair. They're the general screened Coulomb formulas that simulators of sputtering and implantation use, with the last two on Firsov's screening length, as in SDTrimSP's manual (Mutzke et al., report IPP 2019-02).", "numerical_checks": "A sample of 89 pairs was searched again, about twice as widely. Atoms with open d shells are the hardest to search, and there is one such atom in 39 of those pairs, and two in 14. Of the sample's 1845 distances, the second search was over 0.05 eV lower at 5 (at worst by 0.08 eV, for Mg–La at 2.2 Å, or 4% of its energy of 2.11 eV), and the first at 4 (at worst by 0.12 eV, for Br–Zr at 2 Å, or 7.1% of its energy of -1.67 eV). At 24 test geometries of 12 pairs, a much finer grid, exact integrals on the same density, and dropping fewer nearly dependent functions each moved r²SCAN's repulsion by at most 0.004 eV, and at most 0.7%.", "lab_check": "This sort of pair hasn't been checked against measurements, which we have only for pairs of noble gases. Pairs of noble gases missed our check against 26 curves of 14 pairs, which were fitted to the scattering of fast beams between 1954 and 1974, and mostly come from one review (Leonas, Sov. Phys. Usp. 15, 266 (1973)). At the middles of those curves, from 0.4 to 78 eV, r²SCAN's closest approach is off by a mean 5.4% (the mark was 5%, the signed mean is +3.7% and the worst 13%), CCSD(T)'s by 5.4% and the ZBL formula's by 9.7%. In its changes between pairs, of a mean 0.61 Å, r²SCAN is off by 21% (the mark was a third), with the right sign in 219 of the 222 over 0.1 Å.", "doubts": ["All the methods lack spin–orbit coupling, which is strong in Pt. In rough tests of six pairs with W, Pt, Pb or Bi (smeared r²SCAN without spin, in the double-zeta basis), it raised the repulsion by 8 to 48% at 2 to 5 eV, and moved it by up to 5% near 35 eV, and by at most 0.6% over 200 eV. So the last few eV are probably too low, and the free atom's spin needn't be the real one's.", "Some of these results are doubtful; see the notes after them."], "free_atoms_in_r²SCAN": {"Lu": {"spin": 1, "highest_filled_level_eV": -2.62}, "Pt": {"spin": 2, "highest_filled_level_eV": -5.54}}, "energies_eV": [{"distance_Å": 0.45, "r²SCAN": 7341.1, "LDA": 7324.8, "PBE0": 7336.6, "ωB97M-V": 7340.9, "Hartree–Fock": 7342.1, "ZBL": 8614.8, "Kr–C": 7101.6, "Molière": 9098.1}, {"distance_Å": 0.5, "r²SCAN": 5161.4, "LDA": 5148.6, "PBE0": 5157.7, "ωB97M-V": 5161.2, "Hartree–Fock": 5159.2, "ZBL": 6172.6, "Kr–C": 5007.2, "Molière": 6596.8}, {"distance_Å": 0.6, "r²SCAN": 2610.0, "LDA": 2601.5, "PBE0": 2607.9, "ωB97M-V": 2610.4, "Hartree–Fock": 2606.9, "ZBL": 3341.1, "Kr–C": 2626.2, "Molière": 3577.9}, {"distance_Å": 0.7, "r²SCAN": 1412.5, "LDA": 1406.6, "PBE0": 1411.6, "ωB97M-V": 1413.6, "Hartree–Fock": 1411.2, "ZBL": 1907.1, "Kr–C": 1451.9, "Molière": 1998.7}, {"distance_Å": 0.8, "r²SCAN": 799.1, "LDA": 794.6, "PBE0": 798.9, "ωB97M-V": 800.5, "Hartree–Fock": 799.8, "ZBL": 1133.1, "Kr–C": 832.7, "Molière": 1140.2}, {"distance_Å": 0.9, "r²SCAN": 464.0, "LDA": 460.5, "PBE0": 464.3, "ωB97M-V": 465.5, "Hartree–Fock": 466.0, "MP2": 463.0, "CCSD(T)": 465.0, "ZBL": 695.3, "Kr–C": 490.1, "Molière": 660.8}, {"distance_Å": 1.0, "r²SCAN": 275.5, "LDA": 272.5, "PBE0": 276.0, "ωB97M-V": 277.0, "Hartree–Fock": 278.4, "MP2": 274.1, "CCSD(T)": 276.4, "ZBL": 438.7, "Kr–C": 293.9, "Molière": 387.8}, {"distance_Å": 1.1, "r²SCAN": 166.1, "LDA": 163.6, "PBE0": 166.8, "ωB97M-V": 167.6, "Hartree–Fock": 169.8, "MP2": 164.7, "CCSD(T)": 167.1, "ZBL": 283.6, "Kr–C": 178.7, "Molière": 229.9}, {"distance_Å": 1.2, "r²SCAN": 100.8, "LDA": 98.57, "PBE0": 101.5, "ωB97M-V": 102.3, "Hartree–Fock": 104.9, "MP2": 99.47, "CCSD(T)": 101.8, "ZBL": 187.4, "Kr–C": 109.8, "Molière": 137.4}, {"distance_Å": 1.3, "r²SCAN": 60.8, "LDA": 58.65, "PBE0": 61.5, "ωB97M-V": 62.21, "Hartree–Fock": 65.02, "MP2": 59.35, "CCSD(T)": 61.68, "ZBL": 126.3, "Kr–C": 68.06, "Molière": 82.7}, {"distance_Å": 1.4, "r²SCAN": 35.7, "LDA": 33.7, "PBE0": 36.41, "ωB97M-V": 37.1, "Hartree–Fock": 40.01, "MP2": 34.47, "CCSD(T)": 36.54, "ZBL": 86.68, "Kr–C": 42.47, "Molière": 50.07}, {"distance_Å": 1.5, "r²SCAN": 19.88, "LDA": 18.03, "PBE0": 20.61, "ωB97M-V": 21.31, "Hartree–Fock": 24.27, "MP2": 18.72, "CCSD(T)": 20.67, "ZBL": 60.44, "Kr–C": 26.65, "Molière": 30.47}, {"distance_Å": 1.6, "r²SCAN": 9.884, "LDA": 8.155, "PBE0": 10.62, "ωB97M-V": 11.31, "Hartree–Fock": 14.32, "MP2": 8.757, "CCSD(T)": 10.6, "ZBL": 42.74, "Kr–C": 16.8, "Molière": 18.63}, {"distance_Å": 1.8, "r²SCAN": -0.412, "LDA": -1.925, "PBE0": 0.322, "ωB97M-V": 0.987, "Hartree–Fock": 3.924, "MP2": -1.367, "CCSD(T)": 0.146, "ZBL": 22.15, "Kr–C": 6.758, "Molière": 7.04}, {"distance_Å": 2.0, "r²SCAN": -4.337, "LDA": -5.687, "PBE0": -3.65, "ωB97M-V": -3.032, "Hartree–Fock": -0.261, "MP2": -5.085, "CCSD(T)": -3.924, "ZBL": 11.92, "Kr–C": 2.753, "Molière": 2.694}], "closest_approach": {"about": "The turning point of a head-on collision with that energy in the centre-of-mass frame, by interpolating each method's energies.", "values": [{"energy_eV": 1, "distance_Å": {"r²SCAN": 1.758, "LDA": 1.719, "PBE0": 1.779, "ωB97M-V": 1.8, "Hartree–Fock": 1.894, "MP2": 1.732, "CCSD(T)": 1.774, "ZBL": 2.877, "Kr–C": 2.228, "Molière": 2.209}, "formulas'_errors_in_%_of_r²SCAN's_distance": {"ZBL": 63.7, "Kr–C": 26.8, "Molière": 25.7}, "of_the_methods_but_Hartree–Fock": {"spread_in_%_of_r²SCAN's_distance": 4.6, "against_ZBL": "all stop the atoms closer together"}}, {"energy_eV": 3, "distance_Å": {"r²SCAN": 1.71, "LDA": 1.679, "PBE0": 1.727, "ωB97M-V": 1.743, "Hartree–Fock": 1.825, "MP2": 1.689, "CCSD(T)": 1.724, "ZBL": 2.476, "Kr–C": 1.981, "Molière": 1.977}, "formulas'_errors_in_%_of_r²SCAN's_distance": {"ZBL": 44.8, "Kr–C": 15.8, "Molière": 15.6}, "of_the_methods_but_Hartree–Fock": {"spread_in_%_of_r²SCAN's_distance": 3.8, "against_ZBL": "all stop the atoms closer together"}}, {"energy_eV": 10, "distance_Å": {"r²SCAN": 1.599, "LDA": 1.577, "PBE0": 1.608, "ωB97M-V": 1.617, "Hartree–Fock": 1.665, "MP2": 1.585, "CCSD(T)": 1.608, "ZBL": 2.058, "Kr–C": 1.714, "Molière": 1.728}, "formulas'_errors_in_%_of_r²SCAN's_distance": {"ZBL": 28.8, "Kr–C": 7.2, "Molière": 8.1}, "of_the_methods_but_Hartree–Fock": {"spread_in_%_of_r²SCAN's_distance": 2.5, "against_ZBL": "all stop the atoms closer together"}}, {"energy_eV": 30, "distance_Å": {"r²SCAN": 1.431, "LDA": 1.42, "PBE0": 1.435, "ωB97M-V": 1.439, "Hartree–Fock": 1.458, "MP2": 1.424, "CCSD(T)": 1.436, "ZBL": 1.706, "Kr–C": 1.474, "Molière": 1.503}, "formulas'_errors_in_%_of_r²SCAN's_distance": {"ZBL": 19.2, "Kr–C": 3.0, "Molière": 5.0}, "of_the_methods_but_Hartree–Fock": {"spread_in_%_of_r²SCAN's_distance": 1.4, "against_ZBL": "all stop the atoms closer together"}}, {"energy_eV": 100, "distance_Å": {"r²SCAN": 1.202, "LDA": 1.197, "PBE0": 1.203, "ωB97M-V": 1.205, "Hartree–Fock": 1.21, "MP2": 1.199, "CCSD(T)": 1.204, "ZBL": 1.362, "Kr–C": 1.219, "Molière": 1.262}, "formulas'_errors_in_%_of_r²SCAN's_distance": {"ZBL": 13.3, "Kr–C": 1.5, "Molière": 5.1}, "of_the_methods_but_Hartree–Fock": {"spread_in_%_of_r²SCAN's_distance": 0.6, "against_ZBL": "all stop the atoms closer together"}}, {"energy_eV": 300, "distance_Å": {"r²SCAN": 0.983, "LDA": 0.981, "PBE0": 0.984, "ωB97M-V": 0.984, "Hartree–Fock": 0.985, "MP2": 0.983, "CCSD(T)": 0.984, "ZBL": 1.087, "Kr–C": 0.996, "Molière": 1.049}, "formulas'_errors_in_%_of_r²SCAN's_distance": {"ZBL": 10.5, "Kr–C": 1.3, "Molière": 6.7}, "of_the_methods_but_Hartree–Fock": {"spread_in_%_of_r²SCAN's_distance": 0.3, "against_ZBL": "all stop the atoms closer together"}}, {"energy_eV": 1000, "distance_Å": {"r²SCAN": 0.76, "LDA": 0.759, "PBE0": 0.76, "ωB97M-V": 0.76, "Hartree–Fock": 0.76, "ZBL": 0.825, "Kr–C": 0.766, "Molière": 0.824}, "formulas'_errors_in_%_of_r²SCAN's_distance": {"ZBL": 8.6, "Kr–C": 0.9, "Molière": 8.4}, "of_the_methods_but_Hartree–Fock": {"spread_in_%_of_r²SCAN's_distance": 0.1, "against_ZBL": "all stop the atoms closer together"}}, {"energy_eV": 3000, "distance_Å": {"r²SCAN": 0.579, "LDA": 0.578, "PBE0": 0.579, "ωB97M-V": 0.579, "Hartree–Fock": 0.579, "ZBL": 0.619, "Kr–C": 0.579, "Molière": 0.63}, "formulas'_errors_in_%_of_r²SCAN's_distance": {"ZBL": 6.9, "Kr–C": 0.0, "Molière": 8.8}, "of_the_methods_but_Hartree–Fock": {"spread_in_%_of_r²SCAN's_distance": 0.1, "against_ZBL": "all stop the atoms closer together"}}]}, "momentum_transfer_cross_section": {"about": "The classical scattering integral of 1 − cos θ over the impact area, at that energy in the centre-of-mass frame, by our own quadrature. A calculated curve counts only where it's positive, so the pair's attraction is left out. The nuclear stopping is the energy that the moving atom loses to one at rest, integrated over the impact area, and so is that area times half its loss in a head-on collision. It's for the elements' mean masses, and leaves out electronic stopping.", "values": [{"energy_eV": 100, "area_Å²": {"r²SCAN": 5.11, "LDA": 5.07, "PBE0": 5.13, "ωB97M-V": 5.14, "Hartree–Fock": 5.19, "MP2": 5.09, "CCSD(T)": 5.13, "ZBL": 6.64, "Kr–C": 5.22, "Molière": 5.54}, "formulas'_errors_in_%_of_r²SCAN's_area": {"ZBL": 29.9, "Kr–C": 2.1, "Molière": 8.2}, "nuclear_stopping": {"Lu on Pt": {"energy_in_the_laboratory_eV": 190, "eV_Å²": {"r²SCAN": 484.0, "ZBL": 628.0}}, "Pt on Lu": {"energy_in_the_laboratory_eV": 211, "eV_Å²": {"r²SCAN": 539.0, "ZBL": 700.0}}}}, {"energy_eV": 300, "area_Å²": {"r²SCAN": 3.5, "LDA": 3.48, "PBE0": 3.5, "ωB97M-V": 3.5, "Hartree–Fock": 3.51, "MP2": 3.49, "CCSD(T)": 3.5, "ZBL": 4.29, "Kr–C": 3.56, "Molière": 3.9}, "formulas'_errors_in_%_of_r²SCAN's_area": {"ZBL": 22.8, "Kr–C": 1.8, "Molière": 11.4}, "nuclear_stopping": {"Lu on Pt": {"energy_in_the_laboratory_eV": 569, "eV_Å²": {"r²SCAN": 992.0, "ZBL": 1220.0}}, "Pt on Lu": {"energy_in_the_laboratory_eV": 634, "eV_Å²": {"r²SCAN": 1110.0, "ZBL": 1360.0}}}}, {"energy_eV": 1000, "area_Å²": {"r²SCAN": 2.14, "LDA": 2.13, "PBE0": 2.14, "ωB97M-V": 2.14, "Hartree–Fock": 2.14, "ZBL": 2.53, "Kr–C": 2.18, "Molière": 2.48}, "formulas'_errors_in_%_of_r²SCAN's_area": {"ZBL": 18.6, "Kr–C": 1.8, "Molière": 16.0}, "nuclear_stopping": {"Lu on Pt": {"energy_in_the_laboratory_eV": 1897, "eV_Å²": {"r²SCAN": 2020.0, "ZBL": 2400.0}}, "Pt on Lu": {"energy_in_the_laboratory_eV": 2115, "eV_Å²": {"r²SCAN": 2250.0, "ZBL": 2670.0}}}}, {"energy_eV": 3000, "area_Å²": {"r²SCAN": 1.27, "LDA": 1.27, "PBE0": 1.27, "ωB97M-V": 1.27, "Hartree–Fock": 1.27, "ZBL": 1.47, "Kr–C": 1.28, "Molière": 1.51}, "formulas'_errors_in_%_of_r²SCAN's_area": {"ZBL": 15.6, "Kr–C": 0.8, "Molière": 18.6}, "nuclear_stopping": {"Lu on Pt": {"energy_in_the_laboratory_eV": 5691, "eV_Å²": {"r²SCAN": 3610.0, "ZBL": 4170.0}}, "Pt on Lu": {"energy_in_the_laboratory_eV": 6345, "eV_Å²": {"r²SCAN": 4020.0, "ZBL": 4650.0}}}}]}, "electronic_states": {"about": "In r²SCAN. The screening is the energy as a share of the bare nuclei's repulsion. The spin is the excess of electrons with one spin over those with the other, or 2S. Where S² is well over S(S + 1), the determinant mixes several spin states, and its spin needn't be the true ground state's. Other methods' spins are given where their lowest configuration's differs. A dipole is positive if the second atom's end is. The next configuration's energy is over the lowest's, and is given only where one that was run lies within 1 eV. It has to differ in its numbers of σ, π, δ or φ electrons, or of doubly filled orbitals.", "values": [{"distance_Å": 0.45, "screening": 0.0414, "electrons": "49 σ, 64 π, 28 δ, 8 φ", "spin": 1, "S²": 0.75, "highest_filled_level_eV": -3.55, "dipole_D": -1.69, "next_configuration_eV": 0.57, "starts_tried": 16}, {"distance_Å": 0.5, "screening": 0.0324, "electrons": "49 σ, 64 π, 28 δ, 8 φ", "spin": 1, "S²": 0.75, "highest_filled_level_eV": -3.55, "dipole_D": -2.2, "next_configuration_eV": 0.12, "starts_tried": 23}, {"distance_Å": 0.6, "screening": 0.0196, "electrons": "51 σ, 62 π, 28 δ, 8 φ", "spin": 1, "S²": 1.76, "highest_filled_level_eV": -3.09, "dipole_D": -2.44, "spin_in_other_methods": {"LDA": 3, "PBE0": 3, "ωB97M-V": 3, "Hartree–Fock": 3}, "next_configuration_eV": 0.77, "starts_tried": 18}, {"distance_Å": 0.7, "screening": 0.0124, "electrons": "51 σ, 62 π, 28 δ, 8 φ", "spin": 3, "S²": 3.75, "highest_filled_level_eV": -3.32, "dipole_D": -5.15, "starts_tried": 20}, {"distance_Å": 0.8, "screening": 0.00802, "electrons": "51 σ, 62 π, 28 δ, 8 φ", "spin": 3, "S²": 3.75, "highest_filled_level_eV": -3.45, "dipole_D": -4.34, "next_configuration_eV": 0.57, "starts_tried": 19}, {"distance_Å": 0.9, "screening": 0.00524, "electrons": "51 σ, 62 π, 28 δ, 8 φ", "spin": 3, "S²": 3.75, "highest_filled_level_eV": -3.48, "dipole_D": -4.08, "spin_in_other_methods": {"LDA": 1, "ωB97M-V": 1, "MP2": 1, "CCSD(T)": 1}, "next_configuration_eV": 0.2, "starts_tried": 19}, {"distance_Å": 1.0, "screening": 0.00345, "electrons": "52 σ, 61 π, 28 δ, 8 φ", "spin": 1, "S²": 0.77, "highest_filled_level_eV": -3.44, "dipole_D": -4.73, "spin_in_other_methods": {"Hartree–Fock": 3}, "next_configuration_eV": 0.05, "starts_tried": 18}, {"distance_Å": 1.1, "screening": 0.00229, "electrons": "52 σ, 61 π, 28 δ, 8 φ", "spin": 1, "S²": 0.76, "highest_filled_level_eV": -3.33, "dipole_D": -4.71, "spin_in_other_methods": {"Hartree–Fock": 3}, "next_configuration_eV": 0.31, "starts_tried": 18}, {"distance_Å": 1.2, "screening": 0.00152, "electrons": "52 σ, 61 π, 28 δ, 8 φ", "spin": 1, "S²": 0.76, "highest_filled_level_eV": -3.2, "dipole_D": -4.62, "spin_in_other_methods": {"Hartree–Fock": 3}, "next_configuration_eV": 0.26, "starts_tried": 18}, {"distance_Å": 1.3, "screening": 0.000991, "electrons": "53 σ, 60 π, 28 δ, 8 φ", "spin": 1, "S²": 0.75, "highest_filled_level_eV": -3.28, "dipole_D": -0.91, "next_configuration_eV": 0.0, "starts_tried": 18}, {"distance_Å": 1.4, "screening": 0.000627, "electrons": "53 σ, 60 π, 28 δ, 8 φ", "spin": 1, "S²": 0.75, "highest_filled_level_eV": -3.32, "dipole_D": -1.14, "next_configuration_eV": 0.27, "starts_tried": 18}, {"distance_Å": 1.5, "screening": 0.000374, "electrons": "53 σ, 60 π, 28 δ, 8 φ", "spin": 1, "S²": 0.75, "highest_filled_level_eV": -3.36, "dipole_D": -1.29, "next_configuration_eV": 0.54, "starts_tried": 12}, {"distance_Å": 1.6, "screening": 0.000198, "electrons": "53 σ, 60 π, 28 δ, 8 φ", "spin": 1, "S²": 0.76, "highest_filled_level_eV": -3.4, "dipole_D": -1.45, "next_configuration_eV": 0.79, "starts_tried": 12}, {"distance_Å": 1.8, "screening": -9.3e-06, "electrons": "53 σ, 60 π, 28 δ, 8 φ", "spin": 1, "S²": 0.76, "highest_filled_level_eV": -3.54, "dipole_D": -1.9, "starts_tried": 8}, {"distance_Å": 2.0, "screening": -0.000109, "electrons": "53 σ, 60 π, 28 δ, 8 φ", "spin": 1, "S²": 0.76, "highest_filled_level_eV": -3.75, "dipole_D": -2.55, "starts_tried": 10}]}, "convergence_with_the_basis": [{"distance_Å": 0.6, "r²SCAN_eV": {"double_zeta": 2636.1, "triple_zeta": 2610.0, "quadruple_zeta": 2604.6}, "triple_over_quadruple_in_%": 0.2}, {"distance_Å": 1.0, "r²SCAN_eV": {"double_zeta": 280.8, "triple_zeta": 275.5, "quadruple_zeta": 272.8}, "triple_over_quadruple_in_%": 1.0}, {"distance_Å": 1.4, "r²SCAN_eV": {"double_zeta": 36.06, "triple_zeta": 35.7, "quadruple_zeta": 35.28}, "triple_over_quadruple_in_%": 1.2}, {"distance_Å": 1.6, "r²SCAN_eV": {"double_zeta": 9.938, "triple_zeta": 9.884, "quadruple_zeta": 9.756}, "triple_over_quadruple_in_%": 1.3}], "against_VASP": {"about": "How close VASP's PAW files can come. These are other runs than those above: r²SCAN without spin and with Fermi smearing of 0.3 eV, for the pair and its atoms, so that both codes treat spin and occupations alike. The values are free energies. VASP had its PBE-made files, a cubic box of 11 Å and the stated cutoff. Its error is against PySCF with all electrons, and includes those of its frozen cores, its overlapping spheres, its cutoff and its box, and that of PySCF's basis. The box's reached 3.5% in tests with Cs, at 3 eV. VASP's error is given as a percentage only where the all-electron repulsion is over 3 eV. A null is a run that didn't converge or finish, as VASP's may not where its spheres overlap far.", "values": [{"distance_Å": 1.2, "all_electrons_eV": 100.9, "VASP_eV": {"Lu_3 and Pt at 400 eV": 45.53, "Lu and Pt_pv at 400 eV": 141.2, "Lu and Pt_sv_GW at 900 eV": 164.9}, "error_in_%": {"Lu_3 and Pt at 400 eV": -54.9, "Lu and Pt_pv at 400 eV": 39.9, "Lu and Pt_sv_GW at 900 eV": 63.4}}, {"distance_Å": 1.3, "all_electrons_eV": 60.86, "VASP_eV": {"Lu_3 and Pt at 400 eV": 29.09, "Lu and Pt_pv at 400 eV": 85.85, "Lu and Pt_sv_GW at 900 eV": 97.79}, "error_in_%": {"Lu_3 and Pt at 400 eV": -52.2, "Lu and Pt_pv at 400 eV": 41.1, "Lu and Pt_sv_GW at 900 eV": 60.7}}, {"distance_Å": 1.4, "all_electrons_eV": 35.89, "VASP_eV": {"Lu_3 and Pt at 400 eV": 18.53, "Lu and Pt_pv at 400 eV": 50.56, "Lu and Pt_sv_GW at 900 eV": 55.86}, "error_in_%": {"Lu_3 and Pt at 400 eV": -48.4, "Lu and Pt_pv at 400 eV": 40.9, "Lu and Pt_sv_GW at 900 eV": 55.7}}, {"distance_Å": 1.5, "all_electrons_eV": 20.16, "VASP_eV": {"Lu_3 and Pt at 400 eV": 11.19, "Lu and Pt_pv at 400 eV": 28.4, "Lu and Pt_sv_GW at 900 eV": 30.42}, "error_in_%": {"Lu_3 and Pt at 400 eV": -44.5, "Lu and Pt_pv at 400 eV": 40.9, "Lu and Pt_sv_GW at 900 eV": 50.9}}, {"distance_Å": 1.6, "all_electrons_eV": 10.21, "VASP_eV": {"Lu_3 and Pt at 400 eV": 5.898, "Lu and Pt_pv at 400 eV": 14.68, "Lu and Pt_sv_GW at 900 eV": 15.28}, "error_in_%": {"Lu_3 and Pt at 400 eV": -42.2, "Lu and Pt_pv at 400 eV": 43.9, "Lu and Pt_sv_GW at 900 eV": 49.7}}, {"distance_Å": 1.8, "all_electrons_eV": -0.047, "VASP_eV": {"Lu_3 and Pt at 400 eV": -0.769, "Lu and Pt_pv at 400 eV": 1.178, "Lu and Pt_sv_GW at 900 eV": 1.099}}, {"distance_Å": 2.0, "all_electrons_eV": -3.959, "VASP_eV": {"Lu_3 and Pt at 400 eV": -4.128, "Lu and Pt_pv at 400 eV": -3.643, "Lu and Pt_sv_GW at 900 eV": -3.667}}, {"distance_Å": 2.2, "all_electrons_eV": -5.143, "VASP_eV": {"Lu_3 and Pt at 400 eV": -5.274, "Lu and Pt_pv at 400 eV": -5.03, "Lu and Pt_sv_GW at 900 eV": -5.028}}, {"distance_Å": 2.4, "all_electrons_eV": -5.125, "VASP_eV": {"Lu_3 and Pt at 400 eV": -5.188, "Lu and Pt_pv at 400 eV": -5.067, "Lu and Pt_sv_GW at 900 eV": -5.059}}]}, "notes_on_the_results": {"doubts": ["At 1.6, 1.8 Å MP2 is over 1.5 eV and over 10% from CCSD(T), so its second order isn't enough there."]}, "run_times": ["a free atom's levels in PySCF, in r²SCAN and then Hartree–Fock, to choose its frozen core, 2 runs (1 atoms): 10 to 18 s each on 16 vCPUs (AMD EPYC).", "all-electron runs of a free atom in PySCF: a search of its configurations in r²SCAN, and then LDA, PBE0, ωB97M-V, Hartree–Fock, MP2 and CCSD(T), 2 runs (1 atoms): 147 to 421 s each on 16 vCPUs (AMD EPYC).", "all-electron runs of the pair at each distance in PySCF: a search of its configurations in r²SCAN, and then LDA, PBE0, ωB97M-V, Hartree–Fock, MP2 and CCSD(T) (2 atoms): 16,875 s on 32 vCPUs (Intel Xeon).", "a search of the pair's configurations, in all-electron Hartree–Fock in PySCF (2 atoms): 7,147 s on 32 vCPUs (Intel Xeon).", "all-electron runs of a free atom in PySCF, from each high-spin filling of its s and d orbitals: r²SCAN, LDA, PBE0, ωB97M-V, Hartree–Fock, MP2 and CCSD(T), 2 runs (1 atoms): 289 to 360 s each on 16 vCPUs (AMD EPYC, Intel Xeon).", "all-electron r²SCAN single points without spin in PySCF, of the pair and its atoms (2 atoms): 703 s on 16 vCPUs (AMD EPYC)."]}